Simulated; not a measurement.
{"formula": "PrCuGe2", "space_group": "Cmcm", "property": "optical response and colour of a metal", "method": {"name": "r²SCAN", "program": "our DFT code", "known_error": "In our tests on 21 metals, its reflectance near 633 nm missed the measured one by 4 percentage points in the median, but by 19 to 28 in copper, TiN and AuAl₂, and in an earlier test by 38 in VN."}, "notes": ["The spectrum is that of independent particles, without local fields or spin–orbit coupling. The free electrons' damping isn't calculated, but taken as 0.1 eV. The transitions between bands are smeared by 0.1 eV, and their lifetimes, which would smooth peaks and dips, are left out.", "A reflectance is a flat surface's at normal incidence, and the colour is that of its mirror reflection in daylight. They and ε are means over polarisations. The film is free-standing and has that mean ε, and the sunlight is AM1.5G. The sphere is far smaller than the wavelength, and a value for a range is a mean over photon energy.", "r²SCAN puts the filled d bands of Cu too high, so any transitions from them begin too low, in a true metal by some tenths of an eV. The 4f electrons of Pr are held in the core, so every transition from or to them is missing.", "The lowest plasmon is taken as the first energy at which ε₁ rises through zero with an ε₂ under 2, or under 5 if that zero is sharp. The strongest peak of energy loss can lie far higher. Over 8 eV ε₁ often grazes zero, so the plasmon can be many eV wide, and another zero could have counted. Its energy hasn't been tested against measurement.", "The remaining notes are on the crystal's structure and ground state.", "Pr is calculated as trivalent, with its 4f electrons held in the core, so their moment and levels are left out. Its PAW file is pslibrary's, regenerated with an added f projector that was set by agreement with VASP."], "values": {"unscreened_plasma_energy_of_free_electrons_eV": 3.62, "least_unscreened_plasma_energy_over_polarisations_eV": 2.75, "polarisation_of_plasmon_and_onset": "along c", "lowest_plasmon_eV": 15.01, "interband_onset_eV": null, "reflectance_percent": {"450 nm": 52, "550 nm": 57, "633 nm": 59, "650 nm": 60}, "permittivity_at_633_nm": {"ε1": -3.7, "ε2": 23}, "interband_ε2": {"0.5 eV": 86, "0.75 eV": 44, "1 eV": 37, "1.25 eV": 29, "1.5 eV": 32, "2 eV": 22, "3 eV": 14, "5 eV": 9.0}, "plasmonic_quality_−ε1/ε2_at_633_nm": 0.16, "colour_CIELAB": {"L*": 80, "a*": 0, "b*": 5, "C*": 5}, "sunlight_absorbed_by_an_opaque_piece_percent": 40, "daylight_through_a_10_nm_film_percent": 22, "width_of_hyperbolic_range_eV": 0.0, "absorption_of_a_small_sphere_in_water_um2_per_um3": {"400 to 700 nm": 15, "700 to 1350 nm": 4.2}, "mean_interband_ε2_from_800_to_2500_nm": 40}, "structure": {"cell": {"a": 4.304, "b": 17.265, "c": 4.211}, "sites": [["Pr", "4c", 0, 0.1046, 0.25], ["Cu", "4c", 0, 0.3233, 0.25], ["Ge", "4c", 0, 0.4608, 0.25], ["Ge", "4c", 0, 0.751, 0.25]], "relaxed_in": "r²SCAN", "starting_structure": "a calculated one from the Materials Project"}, "ground_state": {"method": "r²SCAN", "program": "our DFT code", "energy_above_hull_meV_per_atom": 0, "magnetic_order_without_4f_moments": "none"}, "notes_on_the_results": {"notes": ["The free electrons' plasma energy is 3.62 eV (3.9 along a, 2.7 along b and 4.1 along c). The plasmon is given for light polarised along c, where the crystal conducts best. That polarisation's ε₁ first rises through zero at 1.39 eV, but with an ε₂ of 35 that is too damped to count as a plasmon. The lowest zero that is sharp, or has little loss, is the plasmon at 15.01 eV.", "For light polarised along c, the ε₂ of the transitions between bands is already over 1 at 0.3 eV, the lowest energy that is looked at, so no onset is given. A clear window, in which it stays under 1 just above the plasmon, is looked for only where the plasmon lies under 5 eV.", "At 633 nm, by axis, ε is −5.3 + 17i along a, 2.4 + 25i along b and −8.2 + 26i along c. Depending on the polarisation, it reflects 58% along a, 55% along b and 64% along c, a contrast of 9 points.", "The absorption of a small sphere of it in water has no strong, clear peak between 0.5 and 5 eV, but rises to 59 μm² per μm³ by 5 eV. The sphere's plasmon needs ε₁ near −3.5 and a small ε₂.", "From 0.72 eV to 3.47 eV, ε₁ is negative for one polarisation and positive for another, and that is the widest of several such stretches. But to count as hyperbolic it has to be larger in size than ε₂ in both, and no such range is 0.05 eV wide. Within that stretch it comes nearest at 1.28 eV, where ε is −13 + 32i along a, 15 + 24i along b and −5.1 + 31i along c."]}, "run_times": {"this_property": ["Our DFT code, r²SCAN single point with independent-particle optics (8 atoms, 384 k-points, 56 empty bands): 23 min on 4 vCPUs (AMD EPYC)."]}}